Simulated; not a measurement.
{"formula": "Ba2BiSbO6", "space_group": "C2/m", "property": "point defect", "of": {"defect": "Bi vacancy"}, "method": {"name": "HSE06 supercell at one k-point, with the atoms held where r²SCAN left them after a search in PBEsol, and corrected for its size", "program": "VASP 6.6.1, with our DFT code for the band gap and the permittivities, and pydefect 0.10.1 for the correction", "known_error": "This sort of defect wasn't checked systematically, but donors' levels deeper than 0.1 eV were 0.3 eV from measured ones on average, and anion vacancies' 0.5 eV."}, "notes": ["Charges from +1 to −3 were calculated, in a supercell of 60 atoms whose images lie 10.5 Å apart. There, at one mean-value k-point, away from Γ, VASP relaxed 31 defect structures with PBEsol, and then, with r²SCAN, the best at each charge that the defect held. A relaxation stops, often at its first step in the second functional, once it is predicted to gain under 4 meV more in the first or 8 meV in the second, and that gain is counted. One that runs out of steps may have up to 50 meV left. The size correction (after Kumagai and Oba) uses a static permittivity of 28 to 32 by axis.", "In such a compound of Bi, HSE06's gap may be too wide as well as too narrow, and the levels' depths err with it.", "The remaining notes are on the crystal's structure and ground state.", "With spin–orbit coupling a gap in r²SCAN is usually too narrow, so it needn't be nearer the real one than the gap without."], "caution": "Some of these results are doubtful; see the notes after them.", "structure": {"cell": {"a": 10.465, "b": 6.041, "c": 6.094, "beta": 125.32}, "sites": [["Ba", "4i", 0.2489, 0, 0.7459], ["Bi", "2a", 0, 0, 0], ["Sb", "2d", 0, 0.5, 0.5], ["O", "4i", 0.2692, 0, 0.2141], ["O", "8j", 0.0294, 0.2666, 0.2999]], "relaxed_in": "r²SCAN", "starting_structure": "a measured one from the Crystallography Open Database"}, "values": {"host_band_gap_eV": 2.81, "stable_charges": null, "transition_levels": null}, "ground_state": {"method": "r²SCAN", "program": "our DFT code", "energy_above_hull_meV_per_atom": 0, "magnetic_order": "none"}, "notes_on_the_results": {"notes": ["VASP then ran HSE06 on five of the defect's structures and on the perfect cell, with the atoms held. Those are the states that were stable in r²SCAN or might become so, and the hybrid hasn't tested any other charge. The valence-band top is the perfect cell's highest level, moved by r²SCAN's step from its k-point to the true top, and the gap of 2.8 eV is HSE06's by our DFT code. These values leave out spin–orbit coupling, which narrows the ground state's gap by 0.26 eV.", "A charge of +1 isn't counted, since its last carriers are probably the band's own, which only so small a cell holds near the defect.", "As the Fermi level rises through the gap, the defect's charge seems to go from +1 to −3. (+1/−3) isn't settled: at a charge of 0, a further hole may well be held like the one before it, but this method can't show by how much. The charge of +1 may not be stable at all, since the state at a charge of −1 may lie lower.", "Counting from the valence-band top, the study from r²SCAN's energies, in the same gap, has (+1/−3) unsettled at 0.19 eV. Not all of that study's levels are settled.", "At a charge of −3, its 6 nearest O (at first 2.32 Å away) move about 0.05 Å outwards. At a charge of +1, its 6 nearest O (at first 2.32 Å away) move about 0.1 Å outwards.", "At a charge of +1 a carrier has a wide orbital, which in so small a cell gains up to 0.14 eV too much by exchange with itself, so it may be bound that much less.", "At a charge of +1 at least one starting structure didn't settle, or rearranged the whole cell, and is left out. At a charge of −1 or above, the vacancy's holes can bond the anions around it in many ways. So further starting structures brought those anions together, or moved one towards the empty site. The most promising new structures, if any, were also relaxed in r²SCAN, and count where it finds them clearly lower. A still lower one isn't ruled out.", "These further numbers aren't settled. By HSE06's own states, at +1, −1, −2 and −3, (−1/−2) lies 0.07 eV inside the valence band, and (+1/−3) lies 0.41 eV above the valence-band top. The energy of so spread a hole depends on the cell. At its one k-point, the perfect crystal's highest filled level lies 0.05 eV below the valence-band top, and the hole gains up to 0.14 eV by exchange with itself.", "The remaining notes are on the crystal's structure and ground state.", "Without spin–orbit coupling, a wide gap in r²SCAN of an oxide of Bi is typically within about 10% of the measured edge of absorption."]}, "run_times": {"this_property": ["Our DFT code, r²SCAN single point (10 atoms, 4×4×4 k-mesh): 8 s on 4 vCPUs (AMD EPYC).", "Our DFT code, HSE06 single point with band energies (10 atoms, 4×4×4 k-mesh, bands at 3 k-points): 40 s on 16 vCPUs (AMD EPYC).", "Our DFT code, r²SCAN single point with band energies (10 atoms, 5×5×5 k-mesh, bands at 4 k-points): 10 s on 4 vCPUs (AMD EPYC).", "Our DFT code, r²SCAN DFPT Γ-point phonons, permittivity and Born charges with their ground state (10 atoms, 4×4×4 k-mesh, further k-points of its own for the field's response): 22 s on 16 vCPUs (AMD EPYC).", "pydefect, finite-size charge corrections, 42 runs: 2 to 4 s each on 4 vCPUs, summing to 1.7 min.", "Its runs, timed or not, include those on the perfect crystal, and the semilocal search for the defect's structures."]}}